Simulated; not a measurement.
{"formula": "Ca6AgAu", "space_group": "I4/mmm", "property": "Bader charges", "method": {"name": "r²SCAN, with Bader's analysis of the density", "program": "our DFT code", "known_error": "In our tests on over 100 crystals, our DFT code's and VASP's mean charges of an element differed by 0.01 e in the median, and by about 0.3 e at most, in perchlorates, where our DFT code's match a calculation with all the electrons."}, "notes": ["Sites are numbered by element in the order of the structure's list, and are given only where an element's atoms differ by 0.05 e or more.", "A Bader charge is not an oxidation state: in a salt it's usually smaller, and in an alloy it also counts how the atoms share the space.", "Our own script averages the atoms' charges, and gives any maximum of the density on a bond between two like atoms of a non-metal or metalloid to those atoms.", "Electrons between the atoms, as in an electride, count as an atom's unless the density has a maximum there.", "The values leave out spin–orbit coupling."], "structure": {"cell": {"a": 5.263, "c": 19.113}, "sites": [["Ca", "4e", 0, 0, 0.2494], ["Ca", "8g", 0, 0.5, 0.0913], ["Ag", "2a", 0, 0, 0], ["Au", "2b", 0, 0, 0.5]], "relaxed_in": "r²SCAN", "starting_structure": "a calculated one from the Alexandria database"}, "values": {"mean_charges_e": {"Ca": 0.67, "Ag": -1.88, "Au": -2.14}, "charges_of_unlike_sites_e": {"Ca1": -0.36, "Ca2": 1.18}, "mean_basin_volumes_Å3": {"Ca": 29.1, "Ag": 44.2, "Au": 45.8}}, "ground_state": {"method": "r²SCAN", "program": "our DFT code", "energy_above_hull_meV_per_atom": 55, "magnetic_order": "none"}, "run_times": {"this_property": ["Our DFT code, r²SCAN single point with Bader charges (8 atoms, 392 k-points): 23 s on 4 vCPUs (Intel Xeon)."]}}